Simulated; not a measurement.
{"formula": "ZnGe(SO4)3", "space_group": "R3c", "property": "electric field gradients and quadrupole couplings", "method": {"name": "r²SCAN", "program": "dft", "known_error": "In our tests on 74 crystals, 83 quadrupole couplings of various elements lay typically 10% from the measured ones, and within 25% four times in five, though small ones can be far off."}, "notes": ["The gradients are for atoms at rest. Vzz is the tensor's principal value of largest size. A coupling is the size of eQVzz/h, for the isotope's tabulated quadrupole moment Q (Stone, IAEA, INDC(NDS)-0833, 2021). A site's number counts its element's sites in the structure's order.", "The remaining notes are on the crystal's structure and ground state.", "The gap in r²SCAN is typically 20 to 30% too narrow, by our tests."], "caution": "The crystal's structure or ground state is in some doubt; see the notes after the results.", "values": {"sites": {"Zn": {"Vzz_1e21_V_per_m2": -1.42, "asymmetry": 0.0, "Vzz_axis": "along c", "isotope": "67Zn", "quadrupole_coupling_size_MHz": 4.18, "highest_NQR_line_MHz": 1.25}, "Ge": {"Vzz_1e21_V_per_m2": -0.94, "asymmetry": 0.0, "isotope": "73Ge", "quadrupole_coupling_size_MHz": 4.46, "highest_NQR_line_MHz": 0.743}, "S": {"Vzz_1e21_V_per_m2": -4.32, "asymmetry": 0.32, "isotope": "33S", "quadrupole_coupling_size_MHz": 7.25, "highest_NQR_line_MHz": 3.69}, "O1": {"Vzz_1e21_V_per_m2": 13.5, "asymmetry": 0.1, "isotope": "17O", "quadrupole_coupling_size_MHz": 8.34, "highest_NQR_line_MHz": 2.5}, "O2": {"Vzz_1e21_V_per_m2": 16.9, "asymmetry": 0.3, "isotope": "17O", "quadrupole_coupling_size_MHz": 10.5, "highest_NQR_line_MHz": 3.09}, "O3": {"Vzz_1e21_V_per_m2": 14.2, "asymmetry": 0.27, "isotope": "17O", "quadrupole_coupling_size_MHz": 8.77, "highest_NQR_line_MHz": 2.59}, "O4": {"Vzz_1e21_V_per_m2": 16.9, "asymmetry": 0.37, "isotope": "17O", "quadrupole_coupling_size_MHz": 10.4, "highest_NQR_line_MHz": 3.05}}}, "structure": {"cell": {"a": 7.963, "c": 23.209}, "sites": [["Zn", "6a", 0, 0, 0.0047], ["Ge", "6a", 0, 0, 0.1988], ["S", "18b", 0.0545, 0.3668, 0.2712], ["O", "18b", 0.0791, 0.2276, 0.5623], ["O", "18b", 0.0938, 0.2137, 0.2485], ["O", "18b", 0.0953, 0.478, 0.6231], ["O", "18b", 0.1925, 0.4379, 0.3225]], "relaxed_in": "r²SCAN", "starting_structure": "a calculated one from the Materials Project"}, "ground_state": {"method": "r²SCAN", "program": "dft", "energy_above_hull_meV_per_atom": 3, "magnetic_order": "none"}, "notes_on_the_results": {"notes": ["The remaining notes are on the crystal's structure and ground state.", "The crystal's relaxation moved far from the starting structure."]}, "run_times": {"this_property": ["r²SCAN single point with electric field gradients (34 atoms, 108 k-points): 13 s on 16 vCPUs (AMD EPYC)."]}}